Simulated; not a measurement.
{"formula": "La5Co", "space_group": "C2/m", "property": "plasma frequency and Fermi velocity", "method": {"name": "r²SCAN", "program": "The DFT code and BoltzTraP2 26.3.1", "known_error": "In our tests on 28 metals, its plasma frequencies missed the measured ones by 13% in the median and were mostly too high, most of all in the magnets Fe and FeSn, at 1.7 and 2.6 times the measured."}, "notes": ["BoltzTraP2 interpolated the bands from 1202 irreducible k-points. The sums over the Fermi surface are at 300 K, without spin–orbit coupling. The plasma frequency is Drude's, unscreened. All electrons are taken to have one mean free path λ, which isn't calculated. Correlations that make electrons heavier are left out.", "These are the figures of the magnetic order that is given, and can change much with that order.", "The remaining notes are on the crystal's structure and ground state.", "r²SCAN puts the magnetic metals Cr, Fe and Co too low in energy beside many of their compounds, so one that has been made can seem unstable, most of all where that element is among its competing phases."], "caution": "The crystal's structure or ground state is in some doubt; see the notes after the results.", "values": {"plasma_frequency_eV": 2.02, "rms_fermi_velocity_1e5_m_per_s": 2.2, "resistivity_times_mean_free_path_1e-16_ohm_m2": 29.2, "lowest_plasma_frequency_eV": 1.58, "highest_plasma_frequency_eV": 2.22, "resistivity_times_mean_free_path_along_best_axis_1e-16_ohm_m2": 24.8, "resistivity_times_mean_free_path_along_worst_axis_1e-16_ohm_m2": 44.5}, "structure": {"cell": {"a": 12.493, "b": 3.799, "c": 8.7, "beta": 108.18}, "sites": [["La", "2a", 0, 0, 0], ["La", "4i", 0.321, 0, 0.1863], ["La", "4i", 0.387, 0, 0.6056], ["Co", "2c", 0, 0, 0.5]], "relaxed_in": "r²SCAN", "starting_structure": "a calculated one from the Alexandria database"}, "ground_state": {"method": "r²SCAN", "program": "dft", "energy_above_hull_meV_per_atom": 92, "magnetic_order": "antiferromagnetic"}, "notes_on_the_results": {"notes": ["The plasma frequency is 2.22 eV along b, 2.18 at 5° from [10−1] and 1.58 at 17° from [101], with a root mean square of 2.02. On their own k-mesh, these sums have 1.05 states per eV and atom at the Fermi level.", "The resistivity times λ is 24.8 × 10⁻¹⁶ Ω m² along b, 25.0 at 5° from [10−1] and 44.5 at 16° from [101], with a harmonic mean of 29.2.", "The remaining notes are on the crystal's structure and ground state.", "Only some starts reach its moments, and DFT often gives such a metal moments that the real one lacks, so this one's may not be real."]}, "run_times": {"this_property": ["r²SCAN single point with band energies, 13 runs (12 atoms, 225 k-points, spin-polarised): from 34 s (bands at 62 k-points) to 3.6 min (bands at 320 k-points) on 16 vCPUs, summing to 29 min.", "BoltzTraP2, band interpolation and Boltzmann transport, 4 runs (12 atoms): from 5 s (20 bands, 157 irreducible k-points) to 9 s (20 bands, 1,202 irreducible k-points) on 4 vCPUs (Intel Xeon), summing to 26 s.", "Together these used 7.9 vCPU-hours."]}}